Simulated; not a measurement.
{"formula": "Ag3PO4", "space_group": "P-43n", "property": "surface energy and band edges", "of": {"face": "(1 1 0)", "termination": "half a plane of Ag, with O at 0.86 Å beneath it as cut"}, "method": {"name": "r²SCAN on a slab", "program": "dft"}, "notes": ["The cut leaves half of one plane on each side, and a face that ends in a whole plane can have very different values.", "The cut breaks 15.6 Ag–O (2.38 Å) and 7.8 Ag–Ag (3.01 Å) bonds per nm², for the two new faces together.", "The slab is bare and stoichiometric. A learned potential (PET-OMat) chose its cut and starting positions, from which r²SCAN relaxed it, with its middle held.", "The remaining notes are on the crystal's structure and ground state.", "A real form can lie above another if it is made at high pressure or temperature. DFT can also misrank two forms, as r²SCAN puts rutile above anatase, and hcp Co above bcc.", "r²SCAN puts Cu's and Ag's filled d levels too high, so such a compound's gap is typically 0.8 to 1.5 eV too narrow, and can close."], "caution": "Some of these results are doubtful; see the notes after them.", "structure": {"cell": {"a": 6.019}, "sites": [["Ag", "6c", 0.25, 0.5, 0], ["P", "2a", 0, 0, 0], ["O", "8e", 0.1488, 0.1488, 0.1488]], "relaxed_in": "r²SCAN", "starting_structure": "a measured one from the Crystallography Open Database", "slab": {"atoms": 80, "thickness_A": 21.3, "surface_cell": {"a": 6.02, "b": 8.51, "gamma": 90.0}}}, "values": {"surface_energy_J_per_m2": null, "ionisation_energy_eV": null, "electron_affinity_eV": null}, "ground_state": {"method": "r²SCAN", "program": "dft", "energy_above_hull_meV_per_atom": 12, "magnetic_order": "none"}, "notes_on_the_results": {"notes": ["More than 3.5 Å below the face, neighbouring atoms move 0.5 Å against each other as the slab relaxes, so it may no longer be a piece of this crystal. So its figures are unreliable, and none is given as a value.", "The remaining notes are on the crystal's structure and ground state.", "The crystal lies 12 meV per atom above another structure of this formula, one built by analogy with a form of Ag₃VO₄, in space group C2/c."], "on_the_method": {"known_error": "None applies, since it gives no value."}}, "run_times": {"this_property": ["The learned potential PET-OMat, first guess at the structure, which DFT may not use (16 atoms): 10 s on 4 vCPUs (Intel Xeon).", "The learned potential PET-OMat, screening and relaxations of candidate slabs, 4 runs (at most 128 atoms): from 2.1 min (1 face) to 7.9 min (8 faces) on 16 vCPUs, summing to 20 min.", "r²SCAN relaxation in a fixed cell, 6 runs (cell with vacuum): from 5.0 min (64 atoms, 9 k-points, 6 steps) to 41 min (128 atoms, 9 k-points, 7 steps) on 16 vCPUs (AMD EPYC), summing to 1.9 h.", "r²SCAN single point, 11 runs: from 55 s (80 atoms, 4 k-points, cell with vacuum) to 15 min (80 atoms, 49 k-points, cell with vacuum) on 16 vCPUs (AMD EPYC), summing to 60 min.", "r²SCAN single point, 6 runs: from 21 s (16 atoms, 160 k-points) to 2.1 min (16 atoms, 931 k-points) on 4 vCPUs (AMD EPYC), summing to 5.6 min.", "r²SCAN single point (128 atoms, 42 k-points, cell with vacuum): 11 min on 32 vCPUs (AMD EPYC).", "r²SCAN single point with band energies, 3 runs (cell with vacuum): from 8.1 min (96 atoms, 16 k-points, bands at 11 k-points) to 22 min (128 atoms, 12 k-points, bands at 14 k-points) on 16 vCPUs (AMD EPYC), summing to 46 min.", "r²SCAN single point with band energies (16 atoms, 5×5×5 k-mesh, bands at 1 k-point): 6 s on 4 vCPUs (AMD EPYC).", "HSE06 single point with band energies (16 atoms, 5×5×5 k-mesh, bands at 1 k-point): 72 s on 16 vCPUs (AMD EPYC).", "HSE06 single point (64 atoms, 4 k-points, cell with vacuum): 23 min on 16 vCPUs (AMD EPYC).", "HSE06 single point (80 atoms, 4 k-points, cell with vacuum): 25 min on 32 vCPUs (AMD EPYC).", "Together these used 91 vCPU-hours.", "These runs were for 4 cuts of its faces together."]}}